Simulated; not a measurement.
{"material": "amorphous Ti₆₇Nb₁₇Ga₉Zr₇ oxide", "nominal_atomic_percent": {"Ga": 2.96, "Nb": 5.59, "O": 67.11, "Ti": 22.04, "Zr": 2.3}, "how_its_cells_were_made": "The learned potential PET-MAD-S 1.6 cooled 6 melts of about 99 atoms (starting temperature 3000 to 3200 K) at 66 to 71 K/ps, with its pressure corrected to DFT's, to 45% of their starting temperature, and then to 300 K in a few ps. VASP, in r²SCAN+rVV10 without spin, then relaxed each glass's atoms and volume at 0 K. Springs kept the hot anions from pairing. So fast a quench leaves more disorder than a real glass has, and the composition may really crystallise or unmix.", "cells": 6, "density": {"method": "The volume that VASP's r²SCAN+rVV10 gave after the learned potential's quench.", "known_error": "It was 4% from the measured density (root mean square) in 45 oxide glasses and dense films.", "g_per_cm3": 4.31}, "thermal_conductivity": {"method": "Calculated by the harmonic theory of Allen and Feldman, in r²SCAN+rVV10 without spin, by our plane-wave PAW DFT code. That relaxed each cell's atoms again at its volume, to 0.003 eV/Å, and found its force constants by perturbation theory, at 500 eV and Γ. They were interpolated to 4×4×4 wavevectors, with the long-ranged forces of the Born charges. A mode's diffusivity sums its couplings to the others by the heat flux, and we gave that sum's delta function a Gaussian's standard deviation of 1.2 to 1.3 meV, which is four spacings of the lower half of the modes. The modes have Bose–Einstein statistics, and the structure is frozen at every temperature. Anharmonicity, the long free paths of sound waves, any electrons' heat and a film's interfaces are left out.", "known_error": "It usually reads low, and it failed its check on films. For about 55 bulk oxide glasses at room temperature, it gave a median 0.8 of the measured value, and 0.65 to 1.1 for eight in ten. About a quarter of those were measured as diffusivities, which we multiplied by our own heat capacities. For 19 oxide and nitride films the median was 0.8 too, but that range was 0.5 to 1.6, and it predicted the changes between one laboratory's films no better than assuming none. In–Zn and In–Ga–Zn oxides read 0.45 to 0.75, and no oxide of Hf or Zr could be checked. Other temperatures are nearly unchecked, and the cold values can be much lower still, as Si₃N₄'s was at 100 K.", "numerical_tests": "In tests on three to fourteen oxide cells each, other k-points, a higher cutoff or HSE06 moved the value at 300 K by under 2%. Twice the atoms moved Al₂O₃'s by 2%, and SiO₂'s by −1 ± 8%. VASP's force constants, with our own sum, agreed within 3% in two cells.", "cautions": ["Some of these results are doubtful; see the notes after them."], "at_300_k_w_per_m_k": 1.08, "its_standard_error_over_the_cells": 0.03, "by_cell_at_300_k_w_per_m_k": {"1": 1.11, "2": 1.02, "3": 1.0, "4": 1.18, "5": 1.09, "6": 1.1}, "thermal_diffusivity_at_300_k_mm2_per_s": 0.422, "by_temperature_w_per_m_k": {"100 K": 0.493, "150 K": 0.718, "200 K": 0.883, "250 K": 1.0, "300 K": 1.08, "400 K": 1.19, "500 K": 1.25, "600 K": 1.29}, "notes_on_the_results": {"cautions": ["In cell 2, some interpolated modes away from Γ are imaginary, and are left out."]}}, "minimum_thermal_conductivity": {"method": "Cahill and Pohl's formula, for comparison, with the speeds of sound from Voigt's averages of VASP's r²SCAN+rVV10 elastic constants. For those a learned potential proposed how the ions follow a strain.", "known_error": "For about 75 oxides and nitrides, the value at 300 K was a median 1.0 times the measured one, and 0.7 to 1.6 for eight in ten. Such cells' Young's moduli average about a fifth under the measured ones, so the speeds are probably a tenth low.", "longitudinal_and_transverse_speeds_km_per_s": [6.12, 3.21], "at_300_k_w_per_m_k": 1.1, "at_high_temperature_w_per_m_k": 1.3}, "thermodynamics": {"method": "Our harmonic sums over the same r²SCAN+rVV10 modes of our DFT code, at constant volume.", "known_error": "They weren't checked against measurements. They leave out anharmonicity, expansion, the glass transition and the configurational entropy.", "heat_capacity_j_per_g_k": {"100 K": 0.219, "150 K": 0.352, "200 K": 0.457, "250 K": 0.537, "300 K": 0.595, "400 K": 0.672, "500 K": 0.716, "600 K": 0.743}, "vibrational_entropy_at_300_k_j_per_k_and_mole_of_atoms": 17.6, "zero_point_energy_mev_per_atom": 73.7}, "vibrations": {"method": "Our sums over the same harmonic r²SCAN+rVV10 modes and Allen–Feldman diffusivities of our DFT code, with the cells pooled. A participation ratio is 1 where all atoms share a mode's energy equally.", "known_error": "They weren't checked against measurements. In four cells of various glasses, VASP's wavenumbers agreed within about 5 cm⁻¹ (root mean square). So small a cell describes the lowest band poorly, and overstates a localised mode's participation ratio.", "columns": ["per cent of the modes", "their mean diffusivity in mm²/s", "per cent of the conductivity at 300 K", "their mean participation ratio at Γ", "per cent of the infrared intensity at Γ, by the Born charges of every cell"], "by_wavenumber_per_cm": {"0 to 50": [0.8, 1.436, 3.9, 0.19, 0.1], "50 to 100": [4.7, 0.669, 10.1, 0.32, 0.8], "100 to 150": [7.4, 0.539, 12.5, 0.38, 1.6], "150 to 200": [8.8, 0.476, 12.9, 0.44, 3.5], "200 to 250": [9.1, 0.444, 11.9, 0.46, 6.0], "250 to 300": [8.6, 0.423, 10.2, 0.46, 8.9], "300 to 350": [8.0, 0.398, 8.5, 0.47, 9.2], "350 to 400": [7.5, 0.357, 6.7, 0.45, 11.9], "400 to 450": [7.4, 0.326, 5.6, 0.42, 10.0], "450 to 500": [7.1, 0.302, 4.5, 0.4, 9.7], "500 to 550": [6.4, 0.29, 3.7, 0.36, 9.8], "550 to 600": [5.1, 0.283, 2.6, 0.33, 9.0], "600 to 650": [4.5, 0.27, 2.0, 0.32, 6.0], "650 to 700": [3.1, 0.254, 1.1, 0.25, 3.5], "700 to 750": [2.5, 0.359, 1.1, 0.31, 2.2], "750 to 800": [2.8, 0.345, 1.1, 0.26, 2.3], "800 to 850": [2.5, 0.29, 0.7, 0.22, 2.2], "850 to 900": [1.9, 0.278, 0.5, 0.17, 1.8], "900 to 950": [1.3, 0.237, 0.2, 0.11, 0.9], "950 to 1000": [0.3, 0.243, 0.1, 0.05, 0.6]}}, "dielectric_response": {"method": "Perturbation theory in r²SCAN+rVV10 by our DFT code, on a shifted 2×2×2 mesh, with the ions' part from the harmonic modes at Γ. One soft mode can dominate that part in a cell, so these are medians over every cell.", "known_error": "These weren't themselves checked against measurements. In 356 oxide cells both constants were a median 2% above those of a method in VASP, whose static constant erred by about 25% against measured oxides. That one was 1.6 to 1.8 times too high for five of nine films with much La or Zr, and only 0.4 to 0.6 of the four highest measured constants, those of Nb₂O₅, SrTa₂O₆, LaLuO₃ and a bismuth borate.", "electronic_dielectric_constant": 5.23, "static_dielectric_constant": 29.0, "mean_born_charges_e": {"Ga": 3.53, "Nb": 6.25, "O": -2.59, "Ti": 5.23, "Zr": 5.54}}, "run_times": ["r²SCAN+rVV10 relaxation, perturbation theory with a field and Allen–Feldman sums in our DFT code, 6 runs (97 to 103 atoms): 449 to 590 s each on 16 vCPUs (AMD EPYC)."]}